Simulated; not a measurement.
{"formula": "HgCdSe2", "space_group": "P3m1", "property": "spin–orbit splittings at the band edges", "method": {"name": "r²SCAN with spin–orbit coupling", "program": "dft", "known_error": "In our tests on 11 semiconductors with no atom heavier than tellurium, r²SCAN's split-off energies were typically 5% under the measured ones (in Carrier and Wei, arXiv:cond-mat/0403409), while its gaps are usually too narrow, and its spin splittings have had only one test against measurement (Sakano et al., arXiv:1205.3005)."}, "notes": ["The bands, and so the gap, were made self-consistent with spin–orbit coupling, with no atom moved."], "caution": "Some of these results are doubtful; see the notes after them.", "structure": {"cell": {"a": 4.332, "c": 7.069}, "sites": [["Hg", "1a", 0, 0, 0], ["Cd", "1b", "1/3", "2/3", 0.4972], ["Se", "1a", 0, 0, 0.3769], ["Se", "1b", "1/3", "2/3", 0.8725]], "relaxed_in": "r²SCAN+rVV10", "starting_structure": "a calculated one from the Open Quantum Materials Database"}, "values": {"r²SCAN_gap_without_the_coupling_eV": 0.14, "r²SCAN_gap_with_the_coupling_eV": 0.05, "valence_top_at": "Γ", "conduction_bottom_at": "Γ", "valence_spin_splitting_meV": 0, "valence_spin_splitting_coefficient_α_eV_Å": 0.18, "conduction_spin_splitting_meV": 7, "conduction_spin_splitting_coefficient_α_eV_Å": 1.5}, "ground_state": {"method": "r²SCAN+rVV10", "program": "dft", "energy_above_hull_meV_per_atom": 18, "magnetic_order": "none"}, "notes_on_the_results": {"notes": ["In so narrow a gap the coupling may have inverted the bands, which this calculation doesn't check.", "r²SCAN's gap with the coupling, 0.05 eV, is well under HSE06's with spin–orbit coupling, 0.46, which can make the spin splittings many times too large.", "Without the coupling, the valence edge at Γ has three levels within 137 meV. With it, the second pair of levels there lies 71 meV lower than the first, and the third 340 meV lower. The closest fit to one threefold level has a split-off energy of 279 meV. That doesn't count as a value, since the coupling may have carried them past the other edge.", "Without the coupling, the conduction edge isn't a threefold level that lies clear of the other bands, so it gets no split-off energy.", "Spins at the valence edge: the band's two branches lie within 1 meV of each other. Near Γ they part by 2αk, with a linear coefficient α of 0.18 eV Å roughly across [0 1 −3] and next to nothing along it. The two branches carry next to no spin. What they have is about 3% of a full spin, and its share on one axis, 50%, doesn't count.", "Spins at the conduction edge: the band's two branches lie 7.0 meV apart. Near Γ they part by 2αk, with a linear coefficient α of 1.50 eV Å across [0 0 1] and next to nothing along it. The spins circle round the point at right angles to k, in Rashba's pattern. Their component along any one axis makes up at most 50% of their squared length, with each direction of k weighted by its splitting squared. By the same measure, Rashba's pattern makes up 100%.", "The remaining notes are on the crystal's structure and ground state.", "In r²SCAN+rVV10, a gap as narrow as this crystal's is often half the real one, or less."]}, "run_times": {"this_property": ["r²SCAN single point, 2 runs (4 atoms): 6 s (108 k-points) and 11 s (450 k-points) on 4 vCPUs (AMD EPYC).", "r²SCAN single point with band energies, 2 runs (4 atoms, 240 k-points): 7 s (bands at 3 k-points) and 17 s (bands at 141 k-points) on 4 vCPUs (AMD EPYC).", "r²SCAN+SOC single point with band energies (4 atoms, 196 k-points, with a search for the band edges over many further k-points): 8 s on 16 vCPUs (AMD EPYC).", "Together these used 4.9 vCPU-minutes."]}}